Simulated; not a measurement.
{"formula": "Co3Ga", "space_group": "P6_3/mmc", "property": "band gap", "method": {"name": "HSE06, without phonons or spin–orbit coupling", "program": "dft", "known_error": "In our tests HSE06 closed several narrow gaps, of up to 0.3 eV, and an optical one of 0.75 eV. A zero can also be false where the real crystal has a lower symmetry."}, "notes": ["The remaining notes are on the crystal's structure and ground state.", "r²SCAN puts the magnetic metals Cr, Fe and Co too low in energy beside many of their compounds, so one that has been made can seem unstable, most of all where that element is among its competing phases.", "r²SCAN can give a metal moments that are too large, or that the real one lacks, and can choose the wrong order."], "caution": "The crystal's structure or ground state is in some doubt; see the notes after the results.", "structure": {"cell": {"a": 5.035, "c": 4.147}, "sites": [["Co", "6h", 0.8343, 0.6686, 0.25], ["Ga", "2c", "1/3", "2/3", 0.25]], "relaxed_in": "r²SCAN", "starting_structure": "a calculated one from the Materials Project"}, "values": {"band_gap_eV": 0.0}, "ground_state": {"method": "r²SCAN", "program": "dft", "energy_above_hull_meV_per_atom": 82, "band_gap_eV": 0.0, "magnetic_order": "ferromagnetic"}, "notes_on_the_results": {"notes": ["Neither spin has a gap at the Fermi level in HSE06.", "The remaining notes are on the crystal's structure and ground state.", "The search of magnetic orders also led to another form, with space group Cmcm and 11.41 Å³ per atom, which is 3 meV per atom lower.", "Another structure of this formula, one built by analogy with a form of Fe₃Ga, in space group Fm-3m, lies 71 meV per atom below the crystal."]}, "run_times": {"this_property": ["HSE06 single point with band energies (8 atoms, 189 k-points, bands at 10 k-points, spin-polarised): 11 min on 16 vCPUs (AMD EPYC).", "HSE06 single point (8 atoms, 189 k-points, spin-polarised): 43 s on 16 vCPUs (AMD EPYC).", "Together these used 3.1 vCPU-hours."]}}